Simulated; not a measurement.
{"film": "amorphous Ta₃N₅", "guest": "Ni", "charge": "0", "method": "Plane-wave PAW DFT in our DFT code, at Γ, in fixed periodic cells with one added atom of the guest. Many starts were proposed by a learned potential, and r²SCAN found every structure here, with a cutoff of 330 eV, coarse grids and a held total spin. Energies are single points at those structures, with a free spin and the program's search for lower electronic states, in r²SCAN, r²SCAN+rVV10 and PBEsol at 570 eV, and in HSE06 and DD-PBE0 at 510 eV. (The cutoffs are smooth, and the program's warnings quote their upper ends, 10% higher.) Another method may prefer another site, spin or path than r²SCAN's. DD-PBE0 is PBE0 with 1/ε∞ of exact exchange, here 0.11. A full shell with a wide gap was tested for a magnetic state only in r²SCAN. There is no spin–orbit coupling, and no thermal or zero-point term. A cell's highest filled and lowest empty Kohn–Sham levels are given where they lie at the guest, shifted for its images, which can put them outside the gap.", "cells": "The film is modelled by 5 periodic cells, with no surface, which were chosen from 8 for a low energy and a wide gap. They were quenched from the melt, with springs to keep hot anions from pairing: 3 by the learned potential NEP89, under 1 GPa, at a median of about 40 K/ps and 2 by the learned potential PET-MAD-S 1.6 at a median of about 300 K/ps. The learned potential PET-MAD-S 1.6 then annealed each briefly and kept whichever of 230 or more local disturbances lowered it, and r²SCAN+rVV10 relaxed it to zero stress. This record uses 2 of them.", "check_against_measurements": "This film and charge haven't been checked. In the method's main check, which it missed, singly charged ions' barriers in SiO₂ and As₂Se₃ were about a quarter too low. Six looser comparisons were from 56% too low to 31% too high, and four disputed or doubtful measurements were missed by factors of 2 to 9.", "known_errors": "Cells' barriers scatter by a median 21% of their mean. A missed chain leaves a barrier too high, and a missed site too low. Searched twice as hard from another seed, 11 barriers under 2.8 eV moved by a mean of 7% (37% at worst). Higher ones are usually too high: 11 moved by a mean of 12% (39% at worst), mostly downwards. The RPA, at r²SCAN's structures, differed from 113 full shells' barriers by a mean of 4%, and VASP's r²SCAN from 14 barriers by 1%. In cells four times as large, 9 barriers at charge +1 moved by a mean of 1.4%, and 3 other saddles weren't found again. Real films have rarer and deeper traps, and other defects, than a few small cells do.", "film_alone": {"atoms_in_a_cell": {"N": 70, "Ta": 42}, "density_g_per_cm3": 10.28, "r²SCAN_permittivity_at_Γ_as_a_median_of_three_cells": {"static": 42.15, "optical": 8.98}, "gap_at_Γ_eV": {"r²SCAN": 1.71, "r²SCAN+rVV10": 1.7, "PBEsol": 1.41, "HSE06": 2.33, "DD-PBE0": 2.14}}, "definitions": "A cell's barrier is the highest top on the lowest chain of hops found that takes the guest from its lowest site to a site at least 10 Å away, and counts from the lowest site. The search, in r²SCAN, pulled the guest from the low sites in many directions, ran elastic bands between some of them, converged the saddles that mattered, and relaxed to both sides of each. The other methods were run only at the first site and r²SCAN's one or two highest tops, so they can miss their own highest. It's that atom's own barrier, with no field and no other defect. The charge is the whole cell's, and the barrier has no correction for its images. The film's strain energy is that of its atoms as they stand, with the guest taken away, over the untouched film. Its lasting change compares the last site with the first, each emptied and relaxed. Two of the film's atoms count as bonded up to 0.33 Å over their covalent radii's sum, unless both are Si, Ge, B or P and they share two or more N, O or C neighbours. A bond is listed as broken or made only if their distance also changes by over 0.5 Å, and a metal's contacts with metals, Si or Ge aren't listed.", "this_charge's_mean_energy_over_the_stablest_at_mid-gap_eV": {"r²SCAN": 0.72, "HSE06": 1.28}, "mean_barrier_eV": {"r²SCAN": 1.56, "r²SCAN+rVV10": 1.58, "PBEsol": 1.45, "HSE06": 1.69, "DD-PBE0": 1.53}, "methods_spread_percent_of_r²SCAN's": 15, "methods_agree_on_the_cells'_order": true, "rates": {"about": "log₁₀ of the rate a second of such a move, from each method's mean barrier, with an assumed prefactor of 10¹³ a second, no field, and the film and the charge unchanged. An error of 0.2 eV is 1.5 powers of ten at 400 °C.", "100 °C": {"r²SCAN": -8.1, "r²SCAN+rVV10": -8.3, "PBEsol": -6.6, "HSE06": -9.8, "DD-PBE0": -7.7, "r²SCAN's_slowest_and_fastest_cells": [-11.7, -4.4]}, "400 °C": {"r²SCAN": 1.3, "r²SCAN+rVV10": 1.2, "PBEsol": 2.1, "HSE06": 0.3, "DD-PBE0": 1.5, "r²SCAN's_slowest_and_fastest_cells": [-0.7, 3.4]}}, "by_cell": {"cell 1": {"search": "202 pulls and 10 bands met 69 sites and 5 converged saddles, in 5,628 force calls, of which the last 3,812 gained little or nothing.", "barrier_eV": {"r²SCAN": 1.29, "r²SCAN+rVV10": 1.32, "PBEsol": 1.2, "HSE06": 1.51, "DD-PBE0": 1.23}, "r²SCAN": {"lowest_site": {"film's_bonds_changed": "none", "neighbours_Å": "N 1.95, N 2.00, N 2.09, N 2.18, N 2.26, Ta 2.53", "guest's_Bader_charge_e": 0.76, "cell's_moment_μB": 0.0, "guest's_Hirshfeld_moment_μB": 0.86, "film's_strain_energy_eV": 1.21, "atoms_within_3.6_Å_of_the_guest_xyz": "N -1.57 -0.27 1.12; N 1.91 0.40 -0.43; N 0.37 1.89 0.81; N -1.24 1.43 -1.08; N -0.70 -1.44 -1.60; Ta 0.62 2.08 -1.29; Ta 1.84 0.93 1.82; Ta -2.39 1.58 0.51; N 0.92 0.84 -2.94; N 2.52 -1.14 1.74; Ta 0.35 -3.11 -1.10; N -0.04 1.15 3.23; Ta -1.26 -0.39 3.16; N 0.38 -3.38 0.78; Ta -3.16 -1.35 0.97; Ta 0.59 -1.06 -3.39"}, "highest_top": {"distance_from_the_lowest_site_Å": 9.8, "film's_bonds_changed_since_then": {"made": {"Ta–N": 1}}, "neighbours_Å": "N 1.85, N 1.92, N 2.02, Ta 2.50", "guest's_Bader_charge_e": 0.5, "cell's_moment_μB": 0.0, "highest_filled_level": {"over_the_film's_valence_edge_eV": 0.87, "share_on_the_guest": 0.5}, "film's_strain_energy_eV": 1.18, "atoms_within_3.6_Å_of_the_guest_xyz": "N -0.69 -0.81 1.52; N 1.27 0.72 -1.24; N -1.50 1.26 -0.50; Ta -1.37 1.16 1.73; Ta -0.43 1.07 -2.26; Ta 2.47 -0.81 -0.64; N 1.16 -2.33 -0.87; N 0.28 2.18 1.81; Ta 0.42 -2.54 1.24; N -1.08 -0.85 -2.54; N 2.47 -0.97 1.26; Ta -0.13 -2.59 -2.47"}, "hops": [{"top_eV": 1.07, "top_is": "the highest point of a pull or a band, as no saddle converged", "neighbours_at_the_top_Å": "N 1.79, N 2.06, N 2.08, N 2.48, Ta 2.54", "next_site_eV": 0.5, "neighbours_there_Å": "N 1.82, N 1.91, N 2.02", "guest_moves_Å": 2.7, "film's_largest_move_Å": 0.3}, {"top_eV": 1.23, "neighbours_at_the_top_Å": "N 2.04, N 2.07, N 2.21, N 2.46, Ta 2.59", "next_site_eV": 0.4, "neighbours_there_Å": "N 2.02, N 2.03, N 2.05, N 2.13", "guest_moves_Å": 4.0, "film's_largest_move_Å": 0.4, "lesser_sites_passed": 2}, {"top_eV": 0.69, "neighbours_at_the_top_Å": "N 1.96, N 1.98, N 2.42", "next_site_eV": 0.12, "neighbours_there_Å": "N 2.11, N 2.15, N 2.15, N 2.23", "guest_moves_Å": 2.4, "film's_largest_move_Å": 0.4, "lesser_sites_passed": 4}, {"top_eV": 1.29, "neighbours_at_the_top_Å": "N 1.85, N 1.92, N 2.02, Ta 2.50", "next_site_eV": 0.73, "neighbours_there_Å": "N 1.93, N 1.99, N 2.08, N 2.14", "guest_moves_Å": 5.5, "film's_largest_move_Å": 0.8, "lesser_sites_passed": 2}], "film's_bonds_changed_at_the_end": {"made": {"Ta–N": 1}}, "lasting_change_in_the_film_eV": 0.0}}, "cell 2": {"search": "16 paths that a learned potential proposed, 311 pulls and 17 bands met 122 sites and 51 converged saddles, in 12,925 force calls, of which the last 3,975 gained little or nothing.", "barrier_eV": {"r²SCAN": 1.83, "r²SCAN+rVV10": 1.84, "PBEsol": 1.7, "HSE06": 1.86, "DD-PBE0": 1.83}, "r²SCAN": {"lowest_site": {"film's_bonds_changed": "none", "neighbours_Å": "N 1.93, N 1.96, N 1.97, N 2.53, Ta 2.69", "guest's_Bader_charge_e": 0.38, "cell's_moment_μB": 0, "highest_filled_level": {"over_the_film's_valence_edge_eV": 0.33, "share_on_the_guest": 0.54}, "film's_strain_energy_eV": 0.7, "atoms_within_3.6_Å_of_the_guest_xyz": "N 0.63 -0.60 1.72; N -1.08 1.32 -0.97; N -0.77 -1.60 -0.85; N 1.88 -0.69 -1.55; Ta 2.22 0.95 1.20; Ta -2.67 0.63 0.00; Ta -0.23 2.72 0.43; Ta -0.49 0.72 2.72; Ta 1.07 -2.51 -1.16; N -1.96 1.58 1.71; N 2.02 2.25 -0.48; N 0.76 2.26 2.23; Ta -1.56 -1.12 -2.68; N 3.30 -0.54 0.57; Ta 0.74 -2.59 2.23; N -3.15 -1.11 1.06; N -1.21 -2.84 1.76"}, "highest_top": {"distance_from_the_lowest_site_Å": 7.4, "film's_bonds_changed_since_then": {"broken": {"Ta–N": 1}, "made": {"Ta–N": 1}}, "neighbours_Å": "N 1.90, N 1.90, N 2.30, Ta 2.43", "guest's_Bader_charge_e": 0.31, "cell's_moment_μB": 0, "highest_filled_level": {"over_the_film's_valence_edge_eV": 0.54, "share_on_the_guest": 0.47}, "film's_strain_energy_eV": 0.78, "atoms_within_3.6_Å_of_the_guest_xyz": "N 1.06 1.11 -1.12; N -0.58 0.13 1.81; N 0.76 -1.21 -1.80; Ta 0.26 2.39 0.35; Ta -1.51 -1.61 1.57; N 0.33 -2.59 1.04; Ta 2.58 -0.48 -1.02; Ta -0.18 0.50 -2.78; Ta -0.12 -2.77 -0.81; N -1.94 -0.26 -2.34; N 2.93 -0.21 0.81; N -1.99 -2.38 -0.39; N -1.90 2.53 0.12; Ta -2.23 1.55 1.73; N -3.09 -0.30 1.16; N 2.08 2.48 1.37; N -0.45 2.68 2.31"}, "hops": [{"top_eV": 1.48, "neighbours_at_the_top_Å": "N 1.81, N 1.82, Ta 2.50", "next_site_eV": 1.07, "neighbours_there_Å": "N 1.81, N 1.82, N 1.98, Ta 2.46", "guest_moves_Å": 2.6, "film's_largest_move_Å": 0.7, "lesser_sites_passed": 3}, {"top_eV": 1.55, "neighbours_at_the_top_Å": "N 1.91, N 1.97, N 2.04, N 2.41, Ta 2.54, Ta 2.56", "next_site_eV": 0.32, "neighbours_there_Å": "N 1.90, N 2.03, N 2.14, Ta 2.71", "guest_moves_Å": 3.0, "film's_largest_move_Å": 0.7, "lesser_sites_passed": 2}, {"top_eV": 1.31, "neighbours_at_the_top_Å": "N 1.86, N 1.87, N 2.47, N 2.52, Ta 2.68", "next_site_eV": 0.49, "neighbours_there_Å": "N 1.91, N 1.93, N 1.99, Ta 2.65, Ta 2.69", "guest_moves_Å": 3.2, "film's_largest_move_Å": 0.4, "lesser_sites_passed": 1}, {"top_eV": 1.17, "neighbours_at_the_top_Å": "N 1.82, N 1.88, Ta 2.56, Ta 2.56, Ta 2.74", "next_site_eV": 0.68, "neighbours_there_Å": "N 1.84, N 1.89, N 2.05, Ta 2.49", "guest_moves_Å": 2.0, "film's_largest_move_Å": 1.0, "lesser_sites_passed": 1}, {"top_eV": 1.83, "neighbours_at_the_top_Å": "N 1.90, N 1.90, N 2.30, Ta 2.43", "next_site_eV": 0.36, "neighbours_there_Å": "N 1.91, N 1.94, N 2.01, N 2.07, Ta 2.58, Ta 2.59", "guest_moves_Å": 4.9, "film's_largest_move_Å": 0.8, "lesser_sites_passed": 3}, {"top_eV": 1.63, "neighbours_at_the_top_Å": "N 1.88, N 1.98, Ta 2.49", "next_site_eV": 0.72, "neighbours_there_Å": "N 1.84, N 1.86, N 2.17", "guest_moves_Å": 3.2, "film's_largest_move_Å": 0.5}], "film's_bonds_changed_at_the_end": "none", "lasting_change_in_the_film_eV": 0.0}}}, "doubts": ["Some of these results are doubtful; see the notes after them."], "notes_on_the_results": {"doubts": ["At the lowest site in cell 1, in r²SCAN, r²SCAN+rVV10, PBEsol, HSE06 and DD-PBE0, an electron lies in the film, away from the guest.", "At the lowest site in cell 1, the state in r²SCAN, r²SCAN+rVV10, PBEsol, HSE06 and DD-PBE0 has a moment of about 0 μB, but the structure was found with 2.", "At the highest top in cell 1, in HSE06, an electron lies in the film, away from the guest.", "At the highest top in cell 1, the state in r²SCAN, r²SCAN+rVV10, PBEsol, HSE06 and DD-PBE0 has a moment of about 0 μB, but the structure was found with 2.", "At the highest top in cell 1, the program questions the state or energy in HSE06 (gap_may_close).", "In cell 1 the single points put the barrier far from the search's own, so an electronic state probably differs."]}, "run_times": ["further relaxations at one charge, in r²SCAN at the searches' cutoff, in our DFT code, 2 runs (113 atoms): 104 to 184 s each on one H100.", "a stretch of the search for hops, in r²SCAN at the searches' cutoff, in our DFT code, 3 runs (113 atoms): 418 to 1,491 s each on one H100.", "bands that could complete a lower chain, in r²SCAN at the searches' cutoff, in our DFT code, 2 runs (113 atoms): 55 to 57 s each on one H100.", "single points in r²SCAN, with the search for lower states, in our DFT code, 7 runs (112 to 113 atoms): 119 to 1,967 s each on 8 vCPUs (AMD EPYC 9755).", "single points in r²SCAN, then r²SCAN+rVV10, then PBEsol, with the search for lower states, in our DFT code, 5 runs (113 atoms): 434 to 781 s each on 8 vCPUs (AMD EPYC 9755).", "single points in HSE06, then DD-PBE0, with the search for lower states, in our DFT code, 5 runs (113 atoms): 37 to 70 s each on one H100.", "relaxations of the film with the guest taken out, in r²SCAN at the searches' cutoff, in our DFT code, 2 runs (112 atoms): 212 to 277 s each on 4 vCPUs (AMD EPYC 9755).", "searches for saddles and their ends with a learned potential, and not DFT, 2 runs (113 atoms): 232 to 427 s each on one shared H100.", "saddles from proposed paths, in r²SCAN at the searches' cutoff, in our DFT code (113 atoms): 333 s on one H100."]}